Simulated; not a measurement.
{"material": "amorphous Al₆₁La₂₅Zr₁₄ oxide", "nominal_atomic_percent": {"Al": 23.74, "La": 9.73, "O": 61.09, "Zr": 5.45}, "how_its_cells_were_made": "The learned potential PET-MAD-S 1.6 cooled 6 melts of about 101 atoms (starting temperature 3300 to 3900 K) at 72 to 85 K/ps, with its pressure corrected to DFT's, to 45% of their starting temperature, and then to 300 K in a few ps. VASP, in r²SCAN+rVV10 without spin, then relaxed each glass's atoms and volume at 0 K. Springs kept the hot anions from pairing. So fast a quench leaves more disorder than a real glass has, and the composition may really crystallise or unmix.", "cell": "Number 2 of 6. One cell's values scatter about the glass's.", "atoms_in_the_cell": {"Al": 23, "La": 9, "O": 60, "Zr": 6}, "structure": {"method": "A learned potential's quench, last relaxed in r²SCAN+rVV10 by our DFT code.", "cubic_cell_side_angstrom": 10.823, "positions_angstrom": {"Al": [[7.66, 8.72, 5.74], [9.21, 7.37, 3.59], [4.1, 4.44, 5.53], [5.59, 1.42, 3.41], [6.55, 9.32, 2.91], [8.53, 8.89, 0.92], [4.24, 8.09, 2.03], [4.5, 7.56, 9.31], [1.82, 0.05, 5.71], [0.06, 5.44, 5.25], [8.06, 0.93, 1.81], [4.18, 1.47, 7.27], [6.31, 6.42, 4.33], [9.92, 7.13, 7.02], [3.27, 10.36, 2.93], [9.66, 3.26, 1.36], [2.55, 5.71, 3.18], [10.55, 2.31, 5.81], [3.6, 1.75, 10.25], [1.6, 8.03, 4.19], [2.2, 6.86, 7.09], [0.84, 5.17, 0.45], [0.69, 0.96, 0.38]], "La": [[9.13, 2.88, 9.04], [1.93, 2.62, 2.79], [4.57, 8.99, 6.37], [7.87, 3.5, 4.2], [6.68, 5.17, 7.76], [2.08, 3.72, 8.04], [10.27, 10.66, 3.7], [1.73, 8.57, 10.51], [6.63, 10.48, 9.72]], "O": [[4.3, 3.37, 10.23], [6.67, 10.1, 5.97], [3.0, 7.4, 3.12], [10.78, 7.91, 8.49], [10.35, 3.84, 4.93], [0.92, 0.58, 2.1], [1.15, 6.14, 4.11], [9.12, 10.34, 1.67], [7.96, 8.71, 3.97], [8.91, 7.39, 1.78], [8.55, 0.47, 8.22], [2.18, 1.92, 0.38], [9.13, 1.33, 5.39], [6.44, 7.42, 5.78], [4.8, 9.39, 3.35], [8.85, 6.09, 7.99], [6.27, 2.67, 2.42], [8.92, 8.91, 10.03], [10.24, 2.13, 0.13], [7.85, 5.91, 3.58], [3.28, 5.54, 6.65], [10.16, 4.79, 10.22], [5.44, 8.78, 8.58], [2.03, 5.05, 9.89], [1.09, 1.51, 4.96], [3.12, 9.46, 1.44], [9.57, 6.63, 5.28], [3.87, 1.16, 3.14], [0.54, 10.4, 6.81], [6.78, 9.06, 1.15], [0.27, 4.13, 1.83], [3.97, 3.05, 6.58], [3.47, 0.2, 6.27], [4.12, 7.43, 0.27], [7.03, 3.74, 9.53], [7.64, 1.48, 0.21], [7.76, 3.21, 6.85], [2.31, 8.06, 5.83], [3.23, 4.33, 4.01], [0.53, 10.53, 9.94], [6.86, 0.24, 2.94], [0.63, 5.98, 6.87], [5.74, 4.96, 5.13], [0.1, 2.73, 7.46], [7.59, 6.52, 10.41], [4.88, 5.89, 9.09], [8.17, 4.21, 1.36], [2.49, 5.19, 1.52], [2.03, 9.91, 4.16], [5.55, 4.91, 1.1], [0.41, 6.92, 0.34], [3.06, 1.56, 8.61], [5.74, 7.14, 2.77], [5.75, 1.02, 7.86], [10.73, 8.37, 3.67], [9.14, 2.08, 2.64], [5.08, 1.06, 0.01], [2.93, 7.76, 8.48], [9.02, 8.71, 6.81], [6.18, 1.9, 4.99]], "Zr": [[7.23, 5.99, 1.45], [3.9, 5.23, 10.8], [9.5, 6.71, 9.86], [7.32, 1.2, 6.52], [6.18, 2.95, 0.36], [10.12, 9.93, 8.3]]}}, "density": {"method": "The volume that VASP's r²SCAN+rVV10 gave after the learned potential's quench.", "known_error": "It was 4% from the measured density (root mean square) in 45 oxide glasses and dense films.", "g_per_cm3": 4.42}, "thermal_conductivity": {"method": "Calculated by the harmonic theory of Allen and Feldman, in r²SCAN+rVV10 without spin, by our plane-wave PAW DFT code. That relaxed the cell's atoms again at its volume, to 0.003 eV/Å, and found its force constants by perturbation theory, at 500 eV and Γ. They were interpolated to 4×4×4 wavevectors, with the long-ranged forces of the Born charges. A mode's diffusivity sums its couplings to the others by the heat flux, and we gave that sum's delta function a Gaussian's standard deviation of 1.3 meV, which is four spacings of the lower half of the modes. The modes have Bose–Einstein statistics, and the structure is frozen at every temperature. Anharmonicity, the long free paths of sound waves, any electrons' heat and a film's interfaces are left out.", "known_error": "It usually reads low, and it failed its check on films. For about 55 bulk oxide glasses at room temperature, it gave a median 0.8 of the measured value, and 0.65 to 1.1 for eight in ten. About a quarter of those were measured as diffusivities, which we multiplied by our own heat capacities. For 19 oxide and nitride films the median was 0.8 too, but that range was 0.5 to 1.6, and it predicted the changes between one laboratory's films no better than assuming none. In–Zn and In–Ga–Zn oxides read 0.45 to 0.75, and no oxide of Hf or Zr could be checked. Other temperatures are nearly unchecked, and the cold values can be much lower still, as Si₃N₄'s was at 100 K.", "at_300_k_w_per_m_k": 0.924, "along_x_y_and_z_at_300_k_w_per_m_k": [0.959, 0.945, 0.869], "by_temperature_w_per_m_k": {"100 K": 0.404, "150 K": 0.594, "200 K": 0.739, "250 K": 0.846, "300 K": 0.924, "400 K": 1.02, "500 K": 1.08, "600 K": 1.12}}, "dielectric_response": {"method": "Perturbation theory in r²SCAN+rVV10 by our DFT code, on a shifted 2×2×2 mesh, with the ions' part from the harmonic modes at Γ. One soft mode can dominate that part in a cell.", "known_error": "These weren't themselves checked against measurements. In 356 oxide cells both constants were a median 2% above those of a method in VASP, whose static constant erred by about 25% against measured oxides. That one was 1.6 to 1.8 times too high for five of nine films with much La or Zr, and only 0.4 to 0.6 of the four highest measured constants, those of Nb₂O₅, SrTa₂O₆, LaLuO₃ and a bismuth borate.", "electronic_dielectric_constant": 3.42, "static_dielectric_constant": 15.2, "mean_born_charges_e": {"Al": 2.77, "La": 4.03, "O": -2.14, "Zr": 4.71}}, "run_times": ["r²SCAN+rVV10 relaxation, perturbation theory with a field and Allen–Feldman sums in our DFT code (98 atoms): 317 s on 16 vCPUs (AMD EPYC)."]}